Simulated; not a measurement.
{"material": "amorphous Zn₇₅Hf₂₅ oxide", "family": "amorphous oxide semiconductors", "design": {"base": "Zn", "second": "Hf", "second_percent": 25, "third": null, "third_percent": 0, "fourth": null, "fourth_percent": 0}, "nominal_atomic_percent": {"Hf": 11.11, "O": 55.56, "Zn": 33.33}, "method": "One cell of this glass, which learned potentials quenched from the melt and DFT then relaxed. One cell's values scatter about the glass's. Springs kept the hot anions from pairing. So fast a quench leaves more disorder than a real glass has, and the composition may really crystallise or unmix. VASP then calculated the cells in r²SCAN+rVV10 at one k-point, without spin. A cell counts as relaxed if no force is over 0.15 eV/Å. A learned potential proposes how the ions follow a strain or a field, and directions in which it slides are pinned. That can leave one cell's modulus a fifth too high. The moduli are Voigt's averages, an upper bound. Neighbours are counted within 1.32 times the cation's usual distance to its three nearest anions, and their means are over the cations. The mean bond length averages each kind of bond's median. The formation energy is from the elements' crystals and molecules, whose runs had their own cutoff and k-meshes, with no correction. The electrons' responses are plain r²SCAN's. ε∞ is from our DFT code, by perturbation theory on a 3×3×3 mesh, with the cells as VASP had relaxed them. The ions' part of κ is VASP's, with Born charges from a finite field at one k-point. The spectrum is VASP's, of independent electrons on a 3×3×3 mesh, with the empty bands raised by HSE06's shift. Tauc's line is fitted where α is 30,000 to 200,000 per cm, and no gap is given where it ends well below the cells' lowest transitions. The index is at 633 nm, from our DFT code's ε∞, with that spectrum's dispersion.", "check_against_measurements": {"summary": "Against measurements on dense films and bulk glasses of oxides and oxynitrides, this method's mean error, and its root-mean-square error in a change, were: density 1% low and 5% (45 cases); Young's modulus 18% low and 21% (29 cases); index 1% high and 3% (34 cases); dielectric constant κ 3% low and 37% (76 cases); Tauc gap 13% low and 23% (31 cases, and 1 with no value). Over amorphous materials of all sorts, they were 1% high and 2% for 50 bond lengths, and 1% high and 13% for 53 coordination numbers. No formation energy or thermal conductivity was compared. Those cases had ε∞ from VASP's finite field at one k-point, so the index and κ with our DFT code's ε∞ haven't been compared with measurements.", "properties": {"density": {"bar": "met", "least_change_taken_as_resolved": "12%"}, "Young's modulus": {"bar": "missed, with an error in a change of 21% (23% among films), against a bar of 11% and 64% for predicting no change", "least_change_taken_as_resolved": "26%"}, "refractive index": {"bar": "missed, with an error in a change of 4.1% among films, against a bar of 3.5% and 19% for predicting no change", "least_change_taken_as_resolved": "7%"}, "dielectric constant κ": {"bar": "missed, with an error in a change of 37% (45% among films), against a bar of 15% and 90% for predicting no change", "least_change_taken_as_resolved": "57%"}, "mean bond length": {"bar": "missed, with an error in a change of 2.7% among films, against a bar of 2% and 22% for predicting no change", "least_change_taken_as_resolved": "4%"}, "mean coordination number": {"bar": "missed, with an error in a change of 13% (15% among films), against a bar of 10% and 69% for predicting no change", "least_change_taken_as_resolved": "17%"}}}, "atoms_in_the_cell": {"Hf": 11, "O": 55, "Zn": 33}, "density_g_per_cm3": 6.894, "youngs_modulus_gpa": 100.54, "mean_coordination": 4.636, "mean_bond_length_angstrom": 2.016, "formation_energy_ev_per_atom": -2.251, "static_dielectric_constant": 15.664, "refractive_index": 2.072, "bulk_modulus_gpa": 115.961, "shear_modulus_gpa": 37.086, "electronic_dielectric_constant": 4.14, "hse06_gap_between_levels_at_gamma_ev": 3.416, "failures": [], "structure_from_the_learned_potential": {"cubic_cell_side_angstrom": 10.689, "positions_angstrom": {"Hf": [[1.132, 7.817, 1.569], [1.007, 1.332, 9.564], [0.748, 8.873, 7.539], [0.664, 5.811, 9.691], [6.686, 0.273, 0.559], [3.269, 6.373, 7.283], [9.517, 7.972, 3.844], [4.177, 8.824, 2.081], [10.1, 6.024, 6.439], [9.638, 2.903, 7.534], [1.448, 1.42, 2.73]], "O": [[4.737, 2.419, 4.627], [1.496, 6.364, 6.026], [0.534, 1.015, 0.902], [7.446, 3.506, 10.677], [5.517, 7.621, 3.379], [4.679, 10.444, 10.278], [5.947, 9.9, 2.073], [7.675, 1.948, 4.462], [6.953, 9.507, 6.388], [8.29, 9.655, 0.064], [7.909, 3.888, 7.967], [9.693, 1.83, 9.394], [10.55, 9.164, 2.402], [2.447, 5.113, 8.812], [3.186, 4.379, 6.202], [10.422, 1.197, 3.788], [0.382, 6.59, 3.102], [4.944, 2.755, 8.281], [1.561, 9.85, 5.946], [6.552, 4.78, 2.775], [2.688, 8.028, 8.228], [1.808, 3.308, 2.54], [8.347, 7.238, 2.294], [4.13, 10.613, 7.187], [10.041, 3.97, 5.777], [0.205, 7.052, 8.165], [6.916, 0.849, 9.227], [9.436, 1.209, 6.473], [3.168, 0.363, 2.278], [2.137, 1.702, 4.76], [1.011, 2.131, 7.656], [1.411, 10.203, 9.038], [4.572, 10.059, 4.431], [9.612, 9.549, 8.036], [5.499, 1.799, 1.457], [8.87, 6.232, 4.735], [4.762, 7.233, 0.935], [5.116, 6.031, 8.111], [1.778, 5.885, 0.852], [4.136, 7.546, 5.826], [10.549, 7.463, 0.062], [8.33, 1.165, 1.431], [10.124, 8.123, 5.832], [5.988, 4.804, 5.595], [2.635, 8.097, 3.213], [8.366, 6.539, 7.504], [2.685, 2.22, 10.134], [9.544, 3.828, 2.549], [10.097, 4.586, 10.655], [3.509, 5.324, 3.489], [8.284, 9.646, 4.061], [10.662, 4.627, 8.049], [7.281, 6.471, 10.518], [4.652, 4.608, 0.236], [2.635, 8.806, 0.704]], "Zn": [[5.048, 6.127, 4.494], [3.768, 1.215, 0.617], [9.122, 2.907, 0.79], [0.515, 4.712, 1.957], [0.558, 0.842, 5.705], [5.032, 0.752, 8.562], [9.796, 10.396, 1.096], [8.367, 8.401, 7.08], [8.595, 0.677, 3.248], [6.487, 6.698, 1.868], [4.882, 0.998, 3.229], [8.317, 5.042, 9.759], [3.152, 9.316, 9.589], [8.644, 7.747, 0.326], [2.006, 6.331, 4.194], [1.717, 3.842, 7.244], [3.588, 5.545, 1.548], [9.5, 2.935, 4.294], [6.737, 2.815, 9.05], [3.042, 3.543, 4.256], [5.412, 6.27, 9.987], [4.866, 3.455, 6.496], [6.428, 9.159, 4.056], [3.705, 3.755, 9.497], [2.885, 8.933, 4.94], [7.879, 0.383, 5.767], [8.703, 0.113, 9.027], [6.031, 3.684, 1.264], [5.091, 9.137, 6.449], [8.446, 5.324, 3.084], [6.462, 3.43, 4.229], [6.818, 5.53, 7.174], [3.603, 0.863, 5.647]]}}, "structure_relaxed_by_dft": {"cubic_cell_side_angstrom": 10.64, "positions_angstrom": {"Hf": [[1.096, 7.809, 1.595], [1.028, 1.324, 9.49], [0.759, 8.798, 7.528], [0.683, 5.787, 9.673], [6.656, 0.297, 0.539], [3.272, 6.291, 7.24], [9.451, 7.942, 3.911], [4.107, 8.837, 2.03], [10.07, 5.941, 6.464], [9.562, 2.822, 7.465], [1.458, 1.391, 2.715]], "O": [[4.744, 2.397, 4.591], [1.462, 6.346, 6.026], [0.575, 0.985, 0.886], [7.451, 3.705, 10.424], [5.441, 7.591, 3.293], [4.693, 10.358, 10.251], [5.905, 9.902, 2.078], [7.683, 1.946, 4.503], [6.98, 9.438, 6.659], [8.241, 9.655, 0.119], [7.744, 3.6, 7.473], [9.663, 1.873, 9.358], [10.451, 9.137, 2.461], [2.414, 5.067, 8.749], [3.164, 4.36, 6.142], [10.389, 1.169, 3.753], [0.328, 6.583, 3.149], [4.885, 2.706, 8.193], [1.524, 9.731, 5.895], [6.516, 4.756, 2.713], [2.65, 7.92, 8.227], [1.785, 3.286, 2.514], [8.268, 7.232, 2.394], [4.095, 10.483, 7.171], [10.232, 3.902, 5.755], [0.174, 6.984, 8.156], [6.891, 0.916, 9.198], [9.452, 1.089, 6.474], [3.207, 0.358, 2.274], [2.17, 1.657, 4.73], [1.048, 2.064, 7.575], [1.456, 10.161, 8.956], [4.619, 10.008, 4.45], [9.609, 9.447, 8.163], [5.508, 1.851, 1.409], [8.784, 6.155, 4.825], [4.638, 7.252, 0.866], [5.125, 5.968, 8.038], [1.757, 5.895, 0.888], [4.125, 7.493, 5.798], [10.486, 7.468, 0.075], [8.277, 1.258, 1.406], [9.98, 8.052, 5.919], [5.93, 4.802, 5.49], [2.603, 8.08, 3.195], [8.33, 6.332, 7.738], [2.671, 2.229, 10.104], [9.466, 3.822, 2.547], [10.013, 4.66, 0.024], [3.463, 5.3, 3.449], [8.207, 9.644, 4.129], [10.541, 4.547, 8.089], [7.173, 6.606, 10.539], [4.631, 4.613, 0.186], [2.539, 8.847, 0.699]], "Zn": [[4.992, 6.121, 4.431], [3.782, 1.227, 0.597], [9.049, 2.978, 0.692], [0.483, 4.7, 1.968], [0.619, 0.829, 5.712], [5.055, 0.707, 8.487], [9.759, 10.396, 1.108], [8.342, 8.249, 7.304], [8.533, 0.723, 3.226], [6.412, 6.668, 1.815], [4.924, 1.0, 3.201], [8.308, 5.312, 9.639], [3.17, 9.257, 9.525], [8.612, 7.776, 0.438], [1.985, 6.307, 4.184], [1.617, 3.807, 7.073], [3.575, 5.524, 1.513], [9.527, 2.925, 4.276], [6.695, 2.879, 8.906], [3.035, 3.516, 4.202], [5.337, 6.308, 9.904], [4.856, 3.423, 6.422], [6.404, 9.102, 3.912], [3.687, 3.732, 9.407], [2.927, 8.899, 4.932], [7.887, 0.266, 5.792], [8.653, 0.141, 8.976], [6.068, 3.714, 1.146], [5.153, 9.051, 6.413], [8.382, 5.31, 3.119], [6.477, 3.41, 4.185], [6.814, 5.409, 7.053], [3.643, 0.846, 5.639]]}}, "run_times": ["melt and quench on the learned potential PET-MAD-S 1.6, 3 runs (99 atoms): 2,186 to 2,380 s each on 16 vCPUs (AMD EPYC, Intel Xeon).", "r²SCAN response to a field in our DFT code, 4 runs (99 atoms): 30 to 34 s each on one H100."]}